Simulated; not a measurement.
{"formula": "Ta2C", "space_group": "Pnnm", "property": "electric field gradients and quadrupole couplings", "method": {"name": "r²SCAN", "program": "dft", "known_error": "In our tests on 74 crystals, 83 quadrupole couplings of various elements lay typically 10% from the measured ones, and within 25% four times in five, though small ones can be far off."}, "notes": ["The gradients are for atoms at rest. Vzz is the tensor's principal value of largest size. A coupling is the size of eQVzz/h, for the isotope's tabulated quadrupole moment Q (Stone, IAEA, INDC(NDS)-0833, 2021).", "Spin–orbit coupling is left out, which can move the gradients at and beside Ta. In our tests it moved some heavy elements' by next to nothing, and Bi's in Bi₂Se₃ by over half."], "caution": "Some of these results are doubtful; see the notes after them.", "structure": {"cell": {"a": 4.902, "b": 5.511, "c": 3.06}, "sites": [["Ta", "4g", 0.2419, 0.3449, 0], ["C", "2a", 0, 0, 0]], "relaxed_in": "r²SCAN", "starting_structure": "a calculated one from the Alexandria database"}, "values": {"sites": {"Ta": {"Vzz_1e21_V_per_m2": -17.8, "asymmetry": 0.55, "Vzz_axis": "at 45° to its shortest bond (to C)", "isotope": "181Ta", "quadrupole_coupling_size_MHz": 1365, "highest_NQR_line_MHz": 283}, "C": {"Vzz_1e21_V_per_m2": -0.67, "asymmetry": 0.49}}}, "ground_state": {"method": "r²SCAN", "program": "dft", "energy_above_hull_meV_per_atom": 44, "magnetic_order": "none"}, "notes_on_the_results": {"notes": ["By Löwdin's projections, Ta's d orbitals hold 3.92 electrons, and dxy + dx²−y² − (dxz + dyz)/2 − dz² is +0.02, with z along the axis of Vzz. These counts move charge from anions to cations, so they compare only between sites with like neighbours, and to about 0.03 electron. A positive imbalance makes Vzz more positive, but uneven p orbitals, which aren't counted, often outweigh it.", "At C, a coarser mesh of k-points may change the gradient by up to a quarter, or by 0.04 × 10²¹ V/m² where it is small.", "The remaining notes are on the crystal's structure and ground state.", "The crystal lies 44 meV per atom above another structure of this formula, a measured one (COD 8101059) in space group P-3m1."]}, "run_times": {"this_property": ["r²SCAN single point with electric field gradients (6 atoms, 4,560 k-points): 8 s on 16 vCPUs (AMD EPYC).", "r²SCAN single point with electric field gradients (6 atoms, 2,160 k-points): 20 s on 4 vCPUs (AMD EPYC).", "r²SCAN single point (6 atoms, 1,078 k-points): 10 s on 4 vCPUs (AMD EPYC).", "Together these used 4.1 vCPU-minutes."]}}